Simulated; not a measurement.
{"formula": "Ag3ZnF7", "space_group": "Cm", "property": "Bader charges", "method": {"name": "r²SCAN, with Bader's analysis of the density", "program": "our DFT code", "known_error": "In our tests on over 100 crystals, our DFT code's and VASP's mean charges of an element differed by 0.01 e in the median, and by about 0.3 e at most, in perchlorates, where our DFT code's match a calculation with all the electrons."}, "notes": ["Sites are numbered by element in the order of the structure's list, and are given only where an element's atoms differ by 0.05 e or more.", "A Bader charge is not an oxidation state: in a salt it's usually smaller, and in an alloy it also counts how the atoms share the space.", "Our own script averages the atoms' charges, and gives any maximum of the density on a bond between two like atoms of a non-metal or metalloid to those atoms.", "The remaining notes are on the crystal's structure and ground state.", "r²SCAN can choose the wrong magnetic order, or give one to a crystal that really has none."], "caution": "The crystal's structure or ground state is in some doubt; see the notes after the results.", "structure": {"cell": {"a": 7.563, "b": 7.767, "c": 5.572, "beta": 114.2}, "sites": [["Ag", "2a", 0, 0, 0], ["Ag", "4b", 0.0077, 0.2745, 0.5018], ["Zn", "2a", 0.5036, 0, 0.9999], ["F", "2a", 0.3341, 0, 0.1947], ["F", "2a", 0.6621, 0, 0.778], ["F", "2a", 0.9959, 0, 0.4585], ["F", "4b", 0.1429, 0.3019, 0.2446], ["F", "4b", 0.3713, 0.2045, 0.7591]], "relaxed_in": "r²SCAN", "starting_structure": "a calculated one from the Alexandria database"}, "values": {"mean_charges_e": {"Ag": 1.12, "Zn": 1.51, "F": -0.7}, "charges_of_unlike_sites_e": {"Ag1": 0.86, "Ag2": 1.25, "F1": -0.74, "F2": -0.71, "F3": -0.66, "F4": -0.69, "F5": -0.69}, "mean_basin_volumes_Å3": {"Ag": 16.5, "Zn": 8.8, "F": 13.0}}, "ground_state": {"method": "r²SCAN", "program": "our DFT code", "energy_above_hull_meV_per_atom": 63, "magnetic_order": "antiferromagnetic"}, "notes_on_the_results": {"notes": ["The remaining notes are on the crystal's structure and ground state.", "Started from a learned potential's guess instead, DFT relaxes the crystal into another form, with space group P-1 and 13.65 Å³ per atom, which is 5 meV per atom lower.", "Without a U, the gap in r²SCAN of a compound with moments on an open d shell can be several times too narrow."]}, "run_times": {"this_property": ["Our DFT code, r²SCAN single point with Bader charges (11 atoms, 640 k-points, spin-polarised): 1.9 min on 16 vCPUs (AMD EPYC)."]}}